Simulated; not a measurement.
{"formula": "SrCa2Se3", "space_group": "P-3m1", "property": "point defect", "of": {"defect": "interstitial H"}, "method": {"name": "r²SCAN+rVV10 supercell at one k-point, searched from several starting structures in PBEsol, corrected for its size, and set against HSE06's band edges", "program": "VASP 6.6.1, with our DFT code for the band edges and the permittivity, and pydefect 0.10.1 for the correction", "known_error": "Hydrogen's levels were 0.07 eV from measured ones on average in eight semiconductors; formation energies were 0.5 eV off for Schottky and Frenkel pairs, nearly all in halides, and a like calculation of neutral oxygen vacancies was 0.8 eV off."}, "notes": ["Charges from +1 to −1 were calculated, in a supercell of 54 atoms whose images lie 12.8 Å apart. There, at one mean-value k-point, away from Γ, VASP relaxed twelve defect structures with PBEsol, and then, with r²SCAN+rVV10, the best at each charge that the defect held. A relaxation stops, often at its first step in the second functional, once it is predicted to gain under 4 meV more in the first or 8 meV in the second, and that gain is counted. One that runs out of steps may have up to 50 meV left. The size correction (after Kumagai and Oba) uses a static permittivity of 10.6 to 10.7 by axis.", "H₂ is taken as no richer than at 1000 K and 1 bar, and all else is at 0 K.", "Only its likeliest places were calculated, so a lower one may have been missed. Only the nearest neighbours are listed, so longer bonds may be left out. HSE06 often makes so wide a gap too narrow, by a few tenths of an eV or, in the widest, by over 2 eV, so levels may lie further from one edge or both than is given, and one just inside the true gap may be missed. The edges' error also passes into the formation energies of charged states, and of those with a shallow or localised carrier.", "The remaining notes are on the crystal's structure and ground state.", "The gap in r²SCAN+rVV10 is typically 20 to 30% too narrow, by our tests."], "values": {"host_band_gap_eV": 2.97, "stable_charges": [1, -1], "transition_levels": [{"charges": "+1/-1", "above_valence_band_eV": 1.56, "below_conduction_band_eV": 1.41}], "formation_energy_with_fermi_level_at_valence_band_top_eV": {"+1": 0.6, "0": 2.54, "-1": 3.72}, "formation_energy_with_fermi_level_in_mid_gap_eV": 2.09, "growth_for_these_energies": {"favours_the_defect": "most", "chemical_potentials_from_elements_at_0_K_eV": {"H": -0.71}, "in_equilibrium_with": ["H₂ gas at 1000 K and 1 bar"]}, "capture_of_a_carrier": {"charge_before": 0, "captures": "electron", "zero_phonon_line_eV": 1.79, "relaxation_energy_eV": 0.75, "mean_phonon_energy_meV": 28, "huang_rhys_factor": 26.4, "classical_barrier_to_nonradiative_capture_eV": 0.37, "emission_peak_if_radiative_eV": 1.05, "emission_width_at_300_K_eV": 0.48}}, "structure": {"cell": {"a": 4.255, "c": 10.437}, "sites": [["Sr", "1a", 0, 0, 0], ["Ca", "2d", "1/3", "2/3", 0.3388], ["Se", "1b", 0, 0, 0.5], ["Se", "2d", "1/3", "2/3", 0.8217]], "relaxed_in": "r²SCAN+rVV10", "starting_structure": "a calculated one from the Open Quantum Materials Database"}, "ground_state": {"method": "r²SCAN+rVV10", "program": "our DFT code", "energy_above_hull_meV_per_atom": 9, "magnetic_order": "none"}, "notes_on_the_results": {"notes": ["Aligned by the mean electrostatic potential, HSE06's valence-band top lies 0.30 eV below r²SCAN+rVV10's, and its conduction-band bottom 0.20 eV above r²SCAN+rVV10's, whose gap is 2.46 eV with the supercell's settings. Unless it is said below, a deep level stays put while those edges move, so its depth changes by that edge's shift.", "The level (+1/−1) takes more than one electron at once (negative U), and there the charge 0 lies 0.38 eV higher.", "At a charge of +1, it has 1 Se at 1.55 Å. At a charge of −1, it has 1 Ca at 2.37 Å, 3 Sr at 2.42 Å and 3 Se at 2.84 Å.", "At a charge of 0 the defect can capture an electron from the conduction-band bottom, which frees 1.79 eV. The atoms then move, by 3.9 amu^½ Å in mass-weighted distance, and give 0.75 eV to phonons, so the emission peaks at 1.05 eV. Of that relaxation, 0.16 eV is the correction for the cell's size, mostly for the ions' polarisation beyond it. The motion and its forces are only those within the cell. By the forces that set off that motion, the phonons' mean energy is 28 meV, and so the Huang–Rhys factor is 26. That makes the band 0.34 eV wide at half its height in the cold, and 0.48 eV at 300 K. The two states' parabolas cross 0.37 eV up, which is the classical barrier to capture without light. Any error in HSE06's gap passes into these energies. This capture is at the level (0/−1), 1.17 eV above the valence-band top and 1.79 eV below the conduction-band bottom. That isn't among the levels above, since the state at a charge of 0 misses being stable by 0.38 eV where it comes nearest. In that state, with one unpaired electron and 42% of the atoms' spin on one H, it has 1 Ca at 2.48 Å, 3 Sr at 2.60 Å and 4 Se at 2.67 to 2.93 Å. Stiff modes rule the phonons' mean energy, so the Huang–Rhys factor is a lower bound. In our tests in GaN, this method's emission peaks were 0.15 to 0.9 eV too low."]}, "run_times": {"this_property": ["Our DFT code, r²SCAN single point, 2 runs (6 atoms): 6 s (81 k-points) and 8 s (243 k-points) on 4 vCPUs (AMD EPYC).", "Our DFT code, r²SCAN single point with band energies, 2 runs (6 atoms, 81 k-points): 7 s (bands at 11 k-points) and 13 s (bands at 58 k-points) on 4 vCPUs (AMD EPYC).", "Our DFT code, HSE06 single point with band energies (6 atoms, 81 k-points, bands at 1 k-point): 24 s on 16 vCPUs (AMD EPYC).", "Our DFT code, r²SCAN single point with band energies (6 atoms, 144 k-points, bands at 4 k-points): 8 s on 4 vCPUs (Intel Xeon).", "Our DFT code, r²SCAN DFPT Γ-point phonons, permittivity and Born charges with their ground state (6 atoms, 81 k-points, further k-points of its own for the field's response): 14 s on 16 vCPUs (AMD EPYC).", "pydefect, finite-size charge corrections, 14 runs: 1 to 2 s each on 4 vCPUs, summing to 27 s.", "Its runs, timed or not, include those on the perfect crystal, and any on an element, but not those behind its hull of competing phases."]}}